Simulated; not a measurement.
{"formula": "MgAu3Al", "space_group": "Pmmm", "property": "plasma frequency and Fermi velocity", "method": {"name": "r²SCAN", "program": "The DFT code and BoltzTraP2 26.3.1", "known_error": "In our tests on 28 metals, its plasma frequencies missed the measured ones by 13% in the median and were mostly too high, most of all in the magnets Fe and FeSn, at 1.7 and 2.6 times the measured."}, "notes": ["BoltzTraP2 interpolated the bands from 6670 irreducible k-points. The sums over the Fermi surface are at 300 K, without spin–orbit coupling. The plasma frequency is Drude's, unscreened. All electrons are taken to have one mean free path λ, which isn't calculated. Correlations that make electrons heavier are left out."], "values": {"plasma_frequency_eV": 7.15, "rms_fermi_velocity_1e5_m_per_s": 11.3, "resistivity_times_mean_free_path_1e-16_ohm_m2": 11.3, "lowest_plasma_frequency_eV": 6.73, "highest_plasma_frequency_eV": 7.68, "resistivity_times_mean_free_path_along_best_axis_1e-16_ohm_m2": 10.3, "resistivity_times_mean_free_path_along_worst_axis_1e-16_ohm_m2": 12.4}, "structure": {"cell": {"a": 3.148, "b": 4.16, "c": 6.909}, "sites": [["Mg", "1a", 0, 0, 0], ["Au", "1d", 0.5, 0, 0.5], ["Au", "2t", 0.5, 0.5, 0.1957], ["Al", "1g", 0, 0.5, 0.5]], "relaxed_in": "r²SCAN", "starting_structure": "a calculated one from the Alexandria database"}, "ground_state": {"method": "r²SCAN", "program": "dft", "energy_above_hull_meV_per_atom": 57, "magnetic_order": "none"}, "notes_on_the_results": {"notes": ["The plasma frequency is 7.68 eV along a, 6.99 along c and 6.73 along b, with a root mean square of 7.15. On their own k-mesh, these sums have 0.28 states per eV and atom at the Fermi level.", "The resistivity times λ is 10.3 × 10⁻¹⁶ Ω m² along a, 11.4 along c and 12.4 along b, with a harmonic mean of 11.3."]}, "run_times": {"this_property": ["r²SCAN single point with band energies, 6 runs (5 atoms, 504 k-points): from 10 s to 14 s (both of those: bands at 320 k-points) on 4 vCPUs, summing to 74 s.", "r²SCAN single point with band energies, 7 runs (5 atoms, 504 k-points): from 7 s (bands at 935 k-points) to 18 s (bands at 1,667 k-points) on 16 vCPUs (AMD EPYC), summing to 85 s.", "BoltzTraP2, band interpolation and Boltzmann transport, 4 runs (5 atoms, 5 bands): from 9 s (144 irreducible k-points) to 44 s (2,415 irreducible k-points) on 4 vCPUs, summing to 78 s.", "BoltzTraP2, band interpolation and Boltzmann transport (5 atoms, 5 bands, 6,670 irreducible k-points): 2.8 min on 32 vCPUs (AMD EPYC).", "Together these used 2.0 vCPU-hours."]}}